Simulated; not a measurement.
{"formula": "Mg5AuIn", "space_group": "P4/mmm", "property": "electric field gradients and quadrupole couplings", "method": {"name": "r²SCAN", "program": "dft", "known_error": "These runs use's own PAW data, which differ from the ground state's."}, "notes": ["The gradients are for atoms at rest. Vzz is the tensor's principal value of largest size. A coupling is the size of eQVzz/h, for the isotope's tabulated quadrupole moment Q (Stone, IAEA, INDC(NDS)-0833, 2021). A site's number counts its element's sites in the structure's order.", "Spin–orbit coupling is left out, which can move the gradients at and beside Au and In. In our tests it moved some heavy elements' by next to nothing, and Bi's in Bi₂Se₃ by over half."], "caution": "Some of these results are doubtful; see the notes after them.", "structure": {"cell": {"a": 4.611, "c": 7.126}, "sites": [["Mg", "1a", 0, 0, 0], ["Mg", "4i", 0, 0.5, 0.2904], ["Au", "1b", 0, 0, 0.5], ["In", "1c", 0.5, 0.5, 0]], "relaxed_in": "r²SCAN", "starting_structure": "a calculated one from the Alexandria database"}, "values": {"sites": {"Mg1": {"Vzz_1e21_V_per_m2": 0.13, "asymmetry": 0.0, "isotope": "25Mg", "quadrupole_coupling_size_MHz": 0.648, "highest_NQR_line_MHz": 0.194}, "Mg2": {"Vzz_1e21_V_per_m2": 1.32, "asymmetry": 0.84, "isotope": "25Mg", "quadrupole_coupling_size_MHz": 6.35, "highest_NQR_line_MHz": 1.73}, "Au": {"Vzz_1e21_V_per_m2": 6.12, "asymmetry": 0.0, "Vzz_axis": "along c", "isotope": "197Au", "quadrupole_coupling_size_MHz": 81.0, "highest_NQR_line_MHz": 40.5}, "In": {"Vzz_1e21_V_per_m2": -5.22, "asymmetry": 0.0, "isotope": "115In", "quadrupole_coupling_size_MHz": 97.4, "highest_NQR_line_MHz": 16.2}}}, "ground_state": {"method": "r²SCAN", "program": "dft", "energy_above_hull_meV_per_atom": 1, "magnetic_order": "none"}, "notes_on_the_results": {"notes": ["By Löwdin's projections in the DFT code, Au's d orbitals hold 9.83 electrons, and dxy + dx²−y² − (dxz + dyz)/2 − dz² is +0.01, with z along the axis of Vzz. These counts move charge from anions to cations, so they compare only between sites with like neighbours, and to about 0.03 electron. A positive imbalance makes Vzz more positive, but uneven p orbitals, which aren't counted, often outweigh it.", "The gradient at Au is less sure than the known error says. Those of linear gold(I) were 11 to 38% too small, and those of square-planar gold(III) up to 1.9 mm/s off, most of all where the measured one is near zero.", "At Mg1, Mg2 and In, a coarser mesh of k-points may change the gradient by up to a quarter, or by 0.04 × 10²¹ V/m² where it is small.", "Where the asymmetry is near 1, Vzz's sign and axis say little."]}, "run_times": {"this_property": ["r²SCAN single point with electric field gradients (7 atoms, 2,592 k-points): 62 s on 4 vCPUs (Intel Xeon).", "r²SCAN single point with electric field gradients on a coarser k-mesh as a check (7 atoms, 1,176 k-points): 32 s on 4 vCPUs (Intel Xeon).", "r²SCAN single point (7 atoms, 576 k-points): 16 s on 4 vCPUs (AMD EPYC).", "Together these used 7.3 vCPU-minutes."]}}